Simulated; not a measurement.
{"formula": "SrZr4(PO4)6", "space_group": "R-3", "property": "orbital make-up of the electronic states", "method": {"name": "r²SCAN, with Löwdin's projections of the states", "program": "our DFT code", "known_error": "In our tests on 61 crystals, our DFT code and VASP agreed within 0.05 eV on a centre and 1 point on a share nine times in ten, but another choice of orbitals often changes a share by 10 to 60% of itself, and typically moves a centre by 0.1 eV, or by 0.3 for an early metal's d and 0.7 for a metal's p."}, "notes": ["Our DFT code projects the states on free atoms' orbitals, made orthogonal by Löwdin's method, and our own script averages over energy, so counts and shares are approximate.", "A shell's centre is the mean energy of the middle 80% of its filled states, over all its element's atoms, and its marks are the means around their 10% and 90% points. Its count includes its share of the bonds, so a formally empty shell has one too.", "What a shell has below the lowest energy that is counted, as in the 2s bands of N, O and F, is left out, so its count can be short.", "Energies are from the valence-band top, and states are counted down to −12 eV. A shell may have gaps between its marks, so its centre is a mean and needn't be a level. Weight in a distant band can pull a mark far out, and the centre too.", "The shares of the highest filled and the lowest empty state are means over any states that are degenerate with them. Those within 0.3 eV can differ, since a flatter band nearby can outweigh that state.", "The rest of the states lies in shells that aren't named, such as most elements' outer s, or in no orbital, as between the atoms. Most metals' empty p shells aren't projected on, so their neighbours' counts and shares take in part of that weight.", "The empty d shell of Sr is projected on for the shares, and not for the counts.", "The d shell of Sr is wide enough to take in part of the neighbours' states, so its weight in the filled states can be too high.", "The remaining notes are on the crystal's structure and ground state.", "The gap in r²SCAN is typically 20 to 30% too narrow, by our tests."], "structure": {"cell": {"a": 8.737, "c": 23.458}, "sites": [["Sr", "3a", 0, 0, 0], ["Zr", "6c", 0, 0, 0.1495], ["Zr", "6c", 0, 0, 0.3559], ["P", "18f", 0.0083, 0.2907, 0.7476], ["O", "18f", 0.0026, 0.1823, 0.088], ["O", "18f", 0.0034, 0.8085, 0.1972], ["O", "18f", 0.057, 0.2202, 0.4029], ["O", "18f", 0.0654, 0.2187, 0.6975]], "relaxed_in": "r²SCAN", "starting_structure": "a calculated one from the Materials Project"}, "values": {"filled_shells": {"Zr 4d": {"electrons_per_atom": 1.7, "centre_eV": -3.75, "lower_mark_eV": -7.1, "upper_mark_eV": -1.0}, "P 3p": {"electrons_per_atom": 1.0, "centre_eV": -4.89, "lower_mark_eV": -5.9, "upper_mark_eV": -2.3}, "O 2p": {"electrons_per_atom": 5.0, "centre_eV": -2.56, "lower_mark_eV": -6.0, "upper_mark_eV": -0.4}}, "shares_within_0.3_eV_of_the_valence_band_top_percent": {"O 2p": 98, "Zr 4d": 1, "the rest": 1}, "shares_within_0.3_eV_of_the_conduction_band_bottom_percent": {"Zr 4d": 79, "O 2p": 9, "P 3p": 4, "Sr 4d": 1, "the rest": 6}, "shares_of_the_highest_filled_state_percent": {"O 2p": 99, "the rest": 1}, "shares_of_the_lowest_empty_state_percent": {"Zr 4d": 76, "O 2p": 9, "P 3p": 4, "Sr 4d": 2, "the rest": 9}}, "ground_state": {"method": "r²SCAN", "program": "our DFT code", "energy_above_hull_meV_per_atom": 0, "magnetic_order": "none"}, "run_times": {"this_property": ["Our DFT code, r²SCAN single point with density of states, 2 runs (35 atoms, 4×4×4 k-mesh, 8×8×8 k-mesh for the density of states): 37 to 40 s each on 16 vCPUs (AMD EPYC).", "Of these, the runs added for the analysis of the shells used 9.9 vCPU-minutes.", "Of these, the runs added for the analysis of the band edges used 11 vCPU-minutes."]}}